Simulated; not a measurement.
{"formula": "La2Si2O7", "space_group": "C2/m", "property": "point defect", "of": {"defect": "interstitial H"}, "method": {"name": "HSE06 supercell at one k-point, with the atoms held where r²SCAN left them after a search in PBEsol, and corrected for its size", "program": "VASP 6.6.1, with our DFT code for the band gap and the permittivities, and pydefect 0.10.1 for the correction", "known_error": "Hydrogen's levels were 0.09 eV from measured ones on average in eight semiconductors, though in wide gaps it came out deep where a shallow state is also seen."}, "notes": ["Charges from +1 to −1 were calculated, in a supercell of 66 atoms whose images lie 9.5 Å apart. There, at one mean-value k-point, away from Γ, VASP relaxed eleven defect structures with PBEsol, and then, with r²SCAN, the best at each charge that the defect held. A relaxation stops, often at its first step in the second functional, once it is predicted to gain under 4 meV more in the first or 8 meV in the second, and that gain is counted. One that runs out of steps may have up to 50 meV left. The size correction (after Kumagai and Oba) uses a static permittivity of 9.8 to 11.5 by axis.", "Only its likeliest places were calculated, so a lower one may have been missed. Only the nearest neighbours are listed, so longer bonds may be left out.", "The remaining notes are on the crystal's structure and ground state.", "The gap in r²SCAN is typically 20 to 30% too narrow, by our tests."], "caution": "Some of these results are doubtful; see the notes after them.", "values": {"host_band_gap_eV": 6.22, "stable_charges": [1, -1], "transition_levels": [{"charges": "+1/-1", "above_valence_band_eV": 4.11, "below_conduction_band_eV": 2.11}]}, "structure": {"cell": {"a": 7.269, "b": 9.497, "c": 4.771, "beta": 100.81}, "sites": [["La", "4g", 0, 0.3029, 0], ["Si", "4i", 0.2116, 0, 0.4194], ["O", "2c", 0, 0, 0.5], ["O", "4i", 0.3647, 0, 0.7146], ["O", "8j", 0.2344, 0.1415, 0.2347]], "relaxed_in": "r²SCAN", "starting_structure": "a calculated one from the Alexandria database"}, "ground_state": {"method": "r²SCAN", "program": "our DFT code", "energy_above_hull_meV_per_atom": 62, "magnetic_order": "none"}, "notes_on_the_results": {"notes": ["VASP then ran HSE06 on three of the defect's structures and on the perfect cell, with the atoms held. Those are the states that were stable in r²SCAN or might become so, and the hybrid hasn't tested any other charge. The valence-band top is the perfect cell's highest level, moved by r²SCAN's step from its k-point to the true top, and the gap of 6.2 eV is HSE06's by our DFT code.", "As the Fermi level rises through the gap, the defect's charge goes from +1 to −1. (+1/−1) lies 4.11 eV above the valence-band top and 2.11 eV below the conduction-band bottom. It takes more than one electron at once (negative U), and there the charge 0 lies 1.40 eV higher.", "Counting from the valence-band top, the study from r²SCAN's energies, in the same gap, has (+1/−1) at 4.00 eV.", "At a charge of +1, it has 1 O at 1.07 Å. At a charge of −1, it has 2 La at 2.22 Å and 5 O at 2.61 to 2.66 Å.", "Much of the conduction-band bottom lies on La, whose 4f levels r²SCAN misplaces, so the defect's levels are less sure than usual.", "HSE06 often makes so wide a gap too narrow, by a few tenths of an eV or, in the widest, by over 2 eV, so levels may lie further from one edge or both than is given, and one just inside the true gap may be missed.", "The remaining notes are on the crystal's structure and ground state.", "The crystal lies 62 meV per atom above another structure of this formula, in space group P4_1."]}, "run_times": {"this_property": ["Our DFT code, r²SCAN single point (11 atoms, 75 k-points): 8 s on 4 vCPUs (AMD EPYC).", "Our DFT code, HSE06 single point with band energies (11 atoms, 36 k-points, bands at 3 k-points): 42 s on 16 vCPUs (AMD EPYC).", "Our DFT code, r²SCAN single point with band energies (11 atoms, 135 k-points, bands at 4 k-points): 10 s on 4 vCPUs (AMD EPYC).", "Our DFT code, r²SCAN DFPT Γ-point phonons, permittivity and Born charges with their ground state (11 atoms, 75 k-points, further k-points of its own for the field's response): 17 s on 16 vCPUs (AMD EPYC).", "pydefect, finite-size charge corrections, 13 runs: 2 s each on 4 vCPUs (Intel Xeon), summing to 26 s.", "Its runs, timed or not, include those on the perfect crystal, and the semilocal search for the defect's structures."]}}